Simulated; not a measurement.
{"fragment": "NHN", "formula": "HN2", "face": "Rh(100)", "about": "Part of a network of reactions for the thermal atomic layer deposition of Rh on itself. The slab was cut from the crystal at rev-vdW-DF2's lattice (a = 3.811 Å), and is 7.6 Å thick, with its lowest 60% of atoms held. In rev-vdW-DF2 its surface energy is 14% above that of the lowest face that was tried, (111). In rev-vdW-DF2's tests of this slab with Cl, CO and an adatom, a finer k-mesh than the energies' moved an energy of adsorption by up to 0.01 eV (0.6%), a wider cell (where the site was the same) by 0.007 eV (0.4%), and more held layers by 0.02 eV (1.1%), where the percentages are of those energies' mean size.", "method": "Plane-wave PAW DFT. rev-vdW-DF2 made the structures and vibrations, from starts that learned potentials proposed, and r²SCAN+rVV10, optB88-vdW and RPBE are single points on those structures. optB88-vdW is close kin to rev-vdW-DF2, so their agreement shows little, and RPBE has no dispersion, so it binds large fragments too weakly. A star marks what is adsorbed. Each fragment is alone in its cell on a clean face, where a film that grows is crowded and rough. Energies are electronic, with no zero-point energy unless they say so. The slab is Rh80, with its lowest 48 atoms held, in a cell of 1.16 nm² by 22.5 Å, with a dipole correction. Its k-mesh is 2×2 shifted for structures and 3×3 for energies, which are extrapolated from a Gaussian smearing of 0.2 eV. Each energy had a search for lower electronic states. rev-vdW-DF2's also tested for a magnet, and the other methods have spin only where it found one. Free molecules and solids were relaxed in rev-vdW-DF2 too, in cells and meshes of their own, and each method has one cutoff for them and the slab. Atoms count as bonded within 1.22 times the sum of their covalent radii plus 0.1 Å, and hollows of different stacking aren't told apart. Wavenumbers are with the slab held still, so by the reduced mass the stretch of a bond to one of its atoms is too low, by up to about half where that atom is much the lighter.", "search": "The learned potential PET-MAD relaxed 40 starts, which were made by docking it at random sites. It then tried 16 changes to the lowest. Another learned potential relaxed 96 more starts. DFT relaxed 2 of the proposed structures.", "known_errors": ["Against 9 binding energies of H, O and small molecules on Ru, Rh and Ir, derived from measurements, the mean absolute error was 0.33 eV (29% of the mean size) in rev-vdW-DF2, 0.49 (43%) in r²SCAN+rVV10, 0.33 (29%) in optB88-vdW and 0.29 (25%) in RPBE. In rev-vdW-DF2, all of them were too strong. RPBE's error is mostly that of NH₃ and two alkanes, which it binds too weakly or not at all. In rev-vdW-DF2, 7 differences between them of over 0.2 eV (0.61 on average) were 25% off, and 100% had the right sign. So rev-vdW-DF2 missed our pass mark (0.2 eV and 25%, with differences under 50% off and 85% right in sign). Trends between faces are barely tested. No measured case had a halogen, a precursor or a large ligand, or was on Mo or a compound.", "A random 75 early fragments were searched again, about three times as hard and from another seed. In rev-vdW-DF2 that found a state over 0.1 eV lower (3% of a mean formation energy) in 6 of them, by at most 0.8 eV. The larger ones among them had had about 50 to 65 starts on PET-MAD, where later ones have 112."], "first_starts_that_became_something_else_on_PET-MAD": {"N2* + H*": 5}, "formation_energy_eV": {"reaction": "2 NH3(g) → NHN* + 2.5 H2(g)", "rev-vdW-DF2": 0.75, "r²SCAN+rVV10": 0.82, "optB88-vdW": 0.74, "RPBE": 1.62, "range": "0.88 eV, 90% of their mean size (0.08 eV without RPBE)", "signs": "agree"}, "in_rev-vdW-DF2": {"bonded": "N to 2 Rh (×2)", "bonds_to_the_slab_Å": {"N1–Rh(s)": [1.97, 1.97], "N2–Rh(s)": [2.06, 2.06]}, "own_bonds_Å": {"N1–N2": 1.36, "N2–H3": 1.03}, "bader_charge_e": -0.62, "bader_charges_e": {"N1": -0.43, "N2": -0.6, "H3": 0.41}, "work_function_eV": {"clean": 5.37, "with_it": 5.09}, "d_band_centre_of_the_bonded_atoms_when_clean_eV": -1.69, "largest_move_of_a_slab_atom_Å": 0.13, "wavenumbers_cm-1": "285 363 412 474 475 638 954 1196 3303", "poses_and_their_eV_above_it_on_the_structures_mesh": [["N to 2 Rh (×2)", 0.0], ["N to 2 Rh (×2)", 0.53]], "structure_Å": "N1 0.00 0.00 1.37; N2 0.00 1.36 1.44; H3 0.00 1.71 2.41; Rh(s) -1.37 -0.65 0.12; Rh(s) 1.37 -0.65 0.12; Rh(s) -1.37 2.08 0.07; Rh(s) 1.37 2.08 0.07"}, "run_times": ["a search for a fragment's poses with the learned potential PET-MAD (83 atoms): 210 s on 16 vCPUs (Intel Xeon).", "relaxations with a learned potential, and not DFT (83 atoms): 11 s on one shared H100.", "rev-vdW-DF2 relaxation of a slab, 3 runs (80 to 83 atoms): 65 to 100 s each on 16 vCPUs (AMD EPYC, Intel Xeon).", "rev-vdW-DF2 single point on a slab, with a search for lower electronic states, 3 runs (80 to 83 atoms): 26 to 531 s each on 16 vCPUs (AMD EPYC, Intel Xeon).", "r²SCAN+rVV10 single point on a slab, with a search for lower electronic states, 2 runs (80 to 83 atoms): 203 to 309 s each on 16 vCPUs (Intel Xeon).", "optB88-vdW single point on a slab, with a search for lower electronic states, 2 runs (80 to 83 atoms): 71 to 98 s each on 16 vCPUs (Intel Xeon).", "RPBE single point on a slab, with a search for lower electronic states, 2 runs (80 to 83 atoms): 41 to 44 s each on 16 vCPUs (AMD EPYC, Intel Xeon).", "rev-vdW-DF2 force constants of an adsorbate by finite differences in the DFT code (83 atoms): 622 s on 16 vCPUs (Intel Xeon)."]}